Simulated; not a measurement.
{"formula": "Sc6Pd5Sb", "space_group": "Cmmm", "property": "orbital make-up of the electronic states", "method": {"name": "r²SCAN, with Löwdin's projections of the states", "program": "our DFT code", "known_error": "In our tests on 61 crystals, our DFT code and VASP agreed within 0.05 eV on a centre and 1 point on a share nine times in ten, but another choice of orbitals often changes a share by 10 to 60% of itself, and typically moves a centre by 0.1 eV, or by 0.3 for an early metal's d and 0.7 for a metal's p."}, "notes": ["Our DFT code projects the states on free atoms' orbitals, made orthogonal by Löwdin's method, and our own script averages over energy, so counts and shares are approximate.", "A shell's centre is the mean energy of the middle 80% of its filled states, over all its element's atoms, and its marks are the means around their 10% and 90% points. Its count includes its share of the bonds, so a formally empty shell has one too.", "Energies are from the Fermi level, and states are counted down to −12 eV, or −17 for Sc 3d, Sb 5s and Sb 5p. A shell may have gaps between its marks, so its centre is a mean and needn't be a level. Weight in a distant band can pull a mark far out, and the centre too.", "Densities of states are of both spins, and are converged to about 5%, except beside narrow peaks and in dips. Those at the Fermi level are averaged over about 0.1 eV, so beside a steep edge they take in its tail.", "The rest of the states lies in shells that aren't named, such as most elements' outer s, or in no orbital, as between the atoms. Most metals' empty p shells aren't projected on, so their neighbours' counts and shares take in part of that weight.", "The d shell of Sc is wide enough to take in part of the neighbours' states, so its weight in the filled states and at the Fermi level can be too high.", "These states are calculated without spin–orbit coupling, which would split Sb 5p."], "structure": {"cell": {"a": 4.718, "b": 14.282, "c": 6.666}, "sites": [["Sc", "4k", 0, 0, 0.238], ["Sc", "8n", 0, 0.3278, 0.2428], ["Pd", "2b", 0.5, 0, 0], ["Pd", "4i", 0, 0.1613, 0], ["Pd", "4j", 0, 0.1736, 0.5], ["Sb", "2c", 0.5, 0, 0.5]], "relaxed_in": "r²SCAN", "starting_structure": "a calculated one from the Alexandria database"}, "values": {"filled_shells": {"Sc 3d": {"electrons_per_atom": 1.8, "centre_eV": -2.38, "lower_mark_eV": -4.6, "upper_mark_eV": -0.3}, "Pd 4d": {"electrons_per_atom": 9.3, "centre_eV": -3.56, "lower_mark_eV": -4.4, "upper_mark_eV": -2.4}, "Sb 5s": {"electrons_per_atom": 1.6, "centre_eV": -10.37, "lower_mark_eV": -10.7, "upper_mark_eV": -5.7}, "Sb 5p": {"electrons_per_atom": 4.0, "centre_eV": -3.69, "lower_mark_eV": -5.4, "upper_mark_eV": -1.1}}, "states_at_the_fermi_level_per_eV_per_atom": 0.45, "mean_states_per_eV_per_atom_in_ranges_from_the_fermi_level": {"−1.5 to 0 eV": 0.49, "−0.3 to 0 eV": 0.53, "0 to 0.3 eV": 0.62, "0 to 1.5 eV": 1.13}, "shares_at_the_fermi_level_percent": {"Sc 3d": 59, "Pd 4d": 14, "Sb 5p": 2, "the rest": 25}, "states_at_the_fermi_level_per_eV_per_atom_of_its_element": {"Sc 3d": 0.53, "Pd 4d": 0.15, "Sb 5s": 0.018, "Sb 5p": 0.11}}, "ground_state": {"method": "r²SCAN", "program": "our DFT code", "energy_above_hull_meV_per_atom": 57, "magnetic_order": "none"}, "notes_on_the_results": {"notes": ["Within 1.5 eV of the Fermi level the density of states, per eV and atom and averaged over about 0.1 eV, is highest (1.45) at +1.20 eV. Within 1.5 eV of the Fermi level it is lowest (0.36) at −1.10 eV."]}, "run_times": {"this_property": ["Our DFT code, r²SCAN single point with density of states (12 atoms, 384 k-points, 2,250-point k-mesh for the density of states): 90 s on 16 vCPUs (Intel Xeon)."]}}